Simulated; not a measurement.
{"formula": "AgPtF6", "space_group": "P-1", "property": "lattice thermal conductivity", "of": {"temperature_K": 300}, "method": {"name": "the phonons' Boltzmann equation with three-phonon, four-phonon and isotope scattering but none by spins, and wave-like tunnelling between branches, on forces from r²SCAN", "program": "The DFT code, phono3py 4.13 and FourPhonon 1.3, with our own scripts for the force constants", "known_error": "In our test of r²SCAN near 300 K on 7 crystals with such strongly damped phonons, it was typically a factor of 1.4 from the measured value, and mostly too low. None of those was a metal or a magnet, or held hydrogen."}, "notes": ["The crystal is taken as perfectly ordered, and any mixing of its elements on one kind of site, as in a solid solution, would usually lower the conductivity, and greatly if their masses differ widely.", "The conductivity is a mean over directions, for the perfect lattice as it is at 0 K, whether or not that survives to this temperature.", "The force constants were fitted to the forces in 86 randomly displaced supercells, without the long-range forces of Born charges, for which the crystal's gap in r²SCAN is too narrow.", "The forces are those of the antiferromagnetic state that was calculated, at 0 K. Heat that the spins carry is left out, and so is their scattering of phonons. That scattering would lower the lattice's part, above all where the spins are disordered. In our test at 300 K, MnF₂, MnO and MnTe, and NiO and Fe₂O₃ with a U, came out at 0.7 to 1.4 times their measured conductivities, but Cr₂O₃ at 3.4 times.", "The strongest bonds set the cubic forces' share, which says little of a loosely held atom.", "The carriers' medians are weighted by the heat that each mode carries, and that of the free path needn't be the product of the other two. These medians follow whichever modes still carry the heat, so more scattering can raise them.", "The carriers' speed along a direction is only its part that way, and the figures that name no direction are of the mean.", "Branches are counted from the lowest at each wavevector.", "The phonons' mesh has 1,331 wavevectors, and a listed mode's share of the heat is that of all its equivalent wavevectors together. The modes nearest Γ also stand for the longer waves that the mesh misses, so their shares, and those of the lowest frequencies, depend on the mesh. The four-phonon rates are sampled at random, so the lifetime and share of a mode that is scattered mostly that way can be far off.", "Tunnelling between branches is in the conductivity, and is left out of the shares of the heat and of the medians.", "An element's sites are numbered in the order in which the structure lists them.", "The heat capacity and the diffusivity too are the vibrations' alone.", "Wavevectors q are in the reciprocal axes of the conventional cell.", "The values leave out spin–orbit coupling.", "The remaining notes are on the crystal's structure and ground state.", "r²SCAN can choose the wrong magnetic order, or give one to a crystal that really has none."], "caution": "Some of these results are doubtful; see the notes after them.", "values": {"conductivity_W_per_m_K": 1.9, "conductivity_by_axis_W_per_m_K": {"a": 1.4, "b": 2.3, "c": 2.2}, "principal_conductivities_W_per_m_K": [1.2, 2.1, 2.5], "isotopically_pure_conductivity_W_per_m_K": 1.9, "conductivity_in_100_nm_grains_W_per_m_K": 1.7, "conductivity_by_axis_within_one_100_nm_grain_W_per_m_K": {"a": 1.2, "b": 2.0, "c": 2.0}, "frequency_below_which_heat_is_carried_in_100_nm_grains_cm-1": {"50%": 47, "90%": 198}, "percent_of_heat_by_the_lowest_three_branches_in_100_nm_grains": 72, "lattice_thermal_diffusivity_mm2_per_s": 0.75, "isochoric_heat_capacity_MJ_per_m3_K": 2.54, "heat_carriers": {"median_free_path_nm": 7.4, "median_speed_km_per_s": 1.9, "median_lifetime_ps": 3.7, "percent_of_heat_capacity_that_carries_half_the_heat": 2.6}, "heat_carriers_along_the_best_direction": {"median_speed_km_per_s": 1.6, "median_lifetime_ps": 3.4, "percent_of_heat_capacity_that_carries_half_the_heat": 1.7}, "heat_carriers_along_the_worst_direction": {"median_speed_km_per_s": 1.3, "median_lifetime_ps": 4.6, "percent_of_heat_capacity_that_carries_half_the_heat": 0.75}, "frequency_below_which_heat_is_carried_cm-1": {"50%": 43, "90%": 165}, "percent_of_heat_by_frequency_cm-1": {"0 to 50": 59, "50 to 100": 24, "100 to 150": 6, "150 to 200": 2, "200 to 250": 1, "250 to 300": 3, "over 300": 4}, "percent_of_heat_by_branch": {"1": 23, "2": 29, "3": 23, "4": 4, "5": 3, "6": 2, "7 to 24": 15}, "modes_that_carry_the_most_heat": [{"branch": 3, "at": "q = (0, 0, 1/11)", "equivalent_wavevectors": 2, "frequency_cm-1": 19, "speed_km_per_s": 3.1, "lifetime_ps": 31, "percent_of_heat": 1.8}, {"branch": 3, "at": "q = (0, 1/11, 0)", "equivalent_wavevectors": 2, "frequency_cm-1": 20, "speed_km_per_s": 3.0, "lifetime_ps": 21, "percent_of_heat": 1.3}, {"branch": 3, "at": "q = (1/11, −1/11, 0)", "equivalent_wavevectors": 2, "frequency_cm-1": 21, "speed_km_per_s": 2.8, "lifetime_ps": 22, "percent_of_heat": 1.1}, {"branch": 3, "at": "q = (1/11, 0, −1/11)", "equivalent_wavevectors": 2, "frequency_cm-1": 19, "speed_km_per_s": 2.5, "lifetime_ps": 24, "percent_of_heat": 1.1}, {"branch": 2, "at": "q = (1/11, −1/11, 0)", "equivalent_wavevectors": 2, "frequency_cm-1": 15, "speed_km_per_s": 2.3, "lifetime_ps": 28, "percent_of_heat": 1.0}, {"branch": 2, "at": "q = (0, 1/11, −1/11)", "equivalent_wavevectors": 2, "frequency_cm-1": 13, "speed_km_per_s": 1.8, "lifetime_ps": 49, "percent_of_heat": 1.0}, {"branch": 2, "at": "q = (1/11, 0, 0)", "equivalent_wavevectors": 2, "frequency_cm-1": 8, "speed_km_per_s": 1.6, "lifetime_ps": 53, "percent_of_heat": 0.9}, {"branch": 1, "at": "q = (0, 1/11, 0)", "equivalent_wavevectors": 2, "frequency_cm-1": 10, "speed_km_per_s": 2.1, "lifetime_ps": 29, "percent_of_heat": 0.9}], "heat_capacity_weighted_anharmonic_linewidth_percent_of_frequency": 5.4, "cubic_forces_at_classical_thermal_displacements_percent_of_harmonic": 18, "four_phonon_percent_of_heat_carrying_phonons_scattering": 17, "tunnelling_percent_of_conductivity": 15}, "structure": {"cell": {"a": 4.96, "b": 5.045, "c": 5.473, "alpha": 90.74, "beta": 112.39, "gamma": 117.83}, "sites": [["Ag", "1a", 0, 0, 0], ["Pt", "1g", 0, 0.5, 0.5], ["F", "2i", 0.1617, 0.2667, 0.7294], ["F", "2i", 0.1811, 0.4384, 0.2622], ["F", "2i", 0.4224, 0.8709, 0.7257]], "relaxed_in": "r²SCAN", "starting_structure": "a guess, made by putting other elements into another crystal's structure, and relaxing or resizing it with learned potentials"}, "ground_state": {"method": "r²SCAN", "program": "dft", "energy_above_hull_meV_per_atom": 0, "magnetic_order": "antiferromagnetic", "kind_of_order_is_decided_in_this_method": false}, "notes_on_the_results": {"notes": ["The direction of the lowest principal value lies 11° from the normal to b and c.", "The conductivity would be 21% higher without four-phonon scattering, and 3% lower in the relaxation-time approximation.", "Our own correction for the longest sound waves, which phono3py's mesh samples poorly, gives 7% of the conductivity.", "The grains' walls are taken to scatter every phonon. The conductivity in grains includes 0.28 W/(m K) of tunnelling, which was calculated again with the walls' scattering added to the modes' widths. The values by axis within one grain include tunnelling.", "Tunnelling isn't calculated again for the mean values without four-phonon scattering and with one isotope of each element, but is held at 0.28 W/(m K).", "By the fitted force constants, the lowest optical mode at Γ is 93 cm⁻¹, with 100% of its kinetic energy on F (57% on F1 and 31% on F3); and the lowest mode of the waves that double the cell, at q = (0, 0, 1/2), is 35 cm⁻¹, moving the atoms mostly along b, with 63% of its kinetic energy on Pt and 37% on F (14% on F1 and 12% on F3). Under 40 cm⁻¹ the fit can be off by tens of cm⁻¹, and can hide a weak instability. A mode can be low because its atoms are heavy, so these shares needn't show which atom is held most loosely.", "At 300 K its phonons are strongly damped. Heat then also shifts their frequencies, which is left out, and can change the value by a third or more.", "A separate calculation of its harmonic spectrum, by frozen waves, found no imaginary mode at its own wavevectors.", "The remaining notes are on the crystal's structure and ground state.", "The crystal's relaxation began in space group R-3 with 8 atoms in the primitive cell, and didn't keep that symmetry.", "The magnetic order is undecided, since the states that were compared may fill their orbitals differently.", "Against the structure on which the magnetic orders were first compared, the lowest one's relaxation strains the crystal by up to 6.3% and shifts atoms by up to 0.13 Å.", "Without a U, the gap in r²SCAN of a compound with moments on an open d shell can be several times too narrow."]}, "run_times": {"this_property": ["Drawing of randomly displaced supercells: 2 s on 4 vCPUs (Intel Xeon).", "r²SCAN single point, 90 runs (spin-polarised): from 30 s (48 atoms, 3×3×3 k-mesh) to 2.9 min (80 atoms, 48 k-points) on 16 vCPUs, summing to 1.8 h.", "phono3py and FourPhonon, phonon Boltzmann transport with three-phonon scattering and randomly sampled four-phonon processes, after a fit of force constants to given forces (8 atoms, 1,331 three-phonon q-points): 8.7 min on 16 vCPUs (Intel Xeon).", "Together these used 31 vCPU-hours."]}}